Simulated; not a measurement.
{"formula": "Fe6B2P", "space_group": "Immm", "property": "Bader charges", "method": {"name": "r²SCAN, with Bader's analysis of the density", "program": "our DFT code", "known_error": "In our tests on over 100 crystals, our DFT code's and VASP's mean charges of an element differed by 0.01 e in the median, and by about 0.3 e at most, in perchlorates, where our DFT code's match a calculation with all the electrons."}, "notes": ["Sites are numbered by element in the order of the structure's list, and are given only where an element's atoms differ by 0.05 e or more.", "A Bader charge is not an oxidation state: in a salt it's usually smaller, and in an alloy it also counts how the atoms share the space.", "Our own script averages the atoms' charges, and gives any maximum of the density on a bond between two like atoms of a non-metal or metalloid to those atoms.", "Electrons between the atoms, as in an electride, count as an atom's unless the density has a maximum there.", "The remaining notes are on the crystal's structure and ground state.", "r²SCAN puts the magnetic metals Cr, Fe and Co too low in energy beside many of their compounds, so one that has been made can seem unstable, most of all where that element is among its competing phases.", "r²SCAN can give a metal moments that are too large, or that the real one lacks, and can choose the wrong order."], "values": {"mean_charges_e": {"Fe": 0.37, "B": -0.68, "P": -0.89}, "charges_of_unlike_sites_e": {"Fe1": 0.36, "Fe2": 0.35, "Fe3": 0.41, "B1": -0.64, "B2": -0.72, "P1": -1.03, "P2": -0.74}, "mean_basin_volumes_Å3": {"Fe": 9.9, "B": 7.9, "P": 13.9}}, "structure": {"cell": {"a": 6.619, "b": 6.907, "c": 7.773}, "sites": [["Fe", "8l", 0, 0.2908, 0.2449], ["Fe", "8m", 0.2007, 0, 0.1748], ["Fe", "8n", 0.2868, 0.3081, 0], ["B", "4g", 0, 0.1364, 0], ["B", "4i", 0, 0, 0.3821], ["P", "2b", 0, 0.5, 0.5], ["P", "2d", 0.5, 0, 0.5]], "relaxed_in": "r²SCAN", "starting_structure": "a calculated one from the Alexandria database"}, "ground_state": {"method": "r²SCAN", "program": "our DFT code", "energy_above_hull_meV_per_atom": 104, "magnetic_order": "ferromagnetic"}, "run_times": {"this_property": ["Our DFT code, r²SCAN single point with Bader charges (18 atoms, 8×8×8 k-mesh, spin-polarised): 35 s on 16 vCPUs (AMD EPYC)."]}}